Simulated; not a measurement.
{"formula": "La6CoSn2", "space_group": "Fm-3m", "property": "plasma frequency and Fermi velocity", "method": {"name": "r²SCAN", "program": "The DFT code and BoltzTraP2 26.3.1", "known_error": "In our tests on 28 metals, its plasma frequencies missed the measured ones by 13% in the median and were mostly too high, most of all in the magnets Fe and FeSn, at 1.7 and 2.6 times the measured."}, "notes": ["BoltzTraP2 interpolated the bands from 35 irreducible k-points. The sums over the Fermi surface are at 300 K, without spin–orbit coupling. The plasma frequency is Drude's, unscreened. All electrons are taken to have one mean free path λ, which isn't calculated. Correlations that make electrons heavier are left out.", "The remaining notes are on the crystal's structure and ground state.", "r²SCAN puts the magnetic metals Cr, Fe and Co too low in energy beside many of their compounds, so one that has been made can seem unstable, most of all where that element is among its competing phases."], "structure": {"cell": {"a": 10.367}, "sites": [["La", "24e", 0.2526, 0, 0], ["Co", "4a", 0, 0, 0], ["Sn", "8c", 0.25, 0.25, 0.25]], "relaxed_in": "r²SCAN", "starting_structure": "a calculated one from the Alexandria database"}, "values": {"plasma_frequency_eV": 2.56, "rms_fermi_velocity_1e5_m_per_s": 3.75, "resistivity_times_mean_free_path_1e-16_ohm_m2": 30.2}, "ground_state": {"method": "r²SCAN", "program": "dft", "energy_above_hull_meV_per_atom": 10, "magnetic_order": "none"}, "notes_on_the_results": {"notes": ["On their own k-mesh, these sums have 0.55 states per eV and atom at the Fermi level."]}, "run_times": {"this_property": ["r²SCAN single point with band energies, 2 runs (9 atoms, 6×6×6 k-mesh): 18 s (bands at 20 k-points) and 24 s (bands at 35 k-points) on 4 vCPUs (AMD EPYC).", "r²SCAN single point with band energies (9 atoms, 6×6×6 k-mesh, bands at 320 k-points): 22 s on 16 vCPUs (AMD EPYC).", "BoltzTraP2, band interpolation and Boltzmann transport, 2 runs (9 atoms, 7 bands): 6 s (20 irreducible k-points) and 6 s (35 irreducible k-points) on 4 vCPUs (AMD EPYC).", "Together these used 9.5 vCPU-minutes."]}}